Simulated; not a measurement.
{"series": "Ga0.75Sc0.25N with n anion vacancies and n cation vacancies, in a cell of 48 formula units, stress-free", "what_changes": "the number n", "about": "These values are gathered from the members' own records, and the series may have further members that aren't given here. A pair of members is compared in the methods that have both. The methods disagree on it if two put it in opposite orders, each by more than any stated margin, and it's otherwise too close to tell if one is within that margin. Signs are counted likewise. A percentage is null where the mean size is within the margin. Agreement between methods doesn't show that they're right.", "quantities": [{"quantity": "the rock salt phase's energy over the wurtzite phase's, in meV per formula unit", "methods_and_checks": ["DFT, from structures that the learned potential PET-MAD proposed. Each semilocal functional has its own relaxations, and any other method is a single point on those of r²SCAN+rVV10. Rock salt's cations are always quasi-random. The nearest checks against measurements follow, for r²SCAN+rVV10. The dopant's share past which rock salt is lower than wurtzite, against where it first appears in films: 33% off on 4 values (mark 25%). This missed our marks. It's 49% against 35 to 40% in AlScN, 37% against 58% in ZnMgO, and 19% against 30% in AlCrN."], "members": [{"member": "n = 0 (Ga36Sc12N48)", "r²SCAN+rVV10": 472.4, "r²SCAN": 528.8, "PBEsol": 446.8, "LDA": 443.6, "HSE06": 536.8}, {"member": "n = 1 (Ga35Sc12N47)", "r²SCAN+rVV10": 386.5, "r²SCAN": 440.2, "PBEsol": 365.5, "LDA": 359.5, "HSE06": 449.3}, {"member": "n = 2 (Ga34Sc12N46)", "r²SCAN+rVV10": 353.1, "r²SCAN": 395.7, "PBEsol": 329.5, "LDA": 324.8, "HSE06": 403.5}], "agreement": {"margin": 2.0, "all methods": {"on_each_member's_sign": {"agree": 3, "disagree": 0}, "on_each_pair's_order": {"agree": 3, "disagree": 0}}, "r²SCAN against r²SCAN+rVV10": {"on_each_member's_sign": {"agree": 3, "disagree": 0}, "on_each_pair's_order": {"agree": 3, "disagree": 0}, "mean_difference": 50.9, "mean_absolute_difference_as_percent_of_the_mean_size": 12.6, "mean_absolute_difference_in_changes_between_members_as_percent_of_their_mean_size": 11.6}, "PBEsol against r²SCAN+rVV10": {"on_each_member's_sign": {"agree": 3, "disagree": 0}, "on_each_pair's_order": {"agree": 3, "disagree": 0}, "mean_difference": -23.4, "mean_absolute_difference_as_percent_of_the_mean_size": 5.8, "mean_absolute_difference_in_changes_between_members_as_percent_of_their_mean_size": 3.9}, "LDA against r²SCAN+rVV10": {"on_each_member's_sign": {"agree": 3, "disagree": 0}, "on_each_pair's_order": {"agree": 3, "disagree": 0}, "mean_difference": -28.0, "mean_absolute_difference_as_percent_of_the_mean_size": 6.9, "mean_absolute_difference_in_changes_between_members_as_percent_of_their_mean_size": 1.5}, "HSE06 against r²SCAN+rVV10": {"on_each_member's_sign": {"agree": 3, "disagree": 0}, "on_each_pair's_order": {"agree": 3, "disagree": 0}, "mean_difference": 59.2, "mean_absolute_difference_as_percent_of_the_mean_size": 14.7, "mean_absolute_difference_in_changes_between_members_as_percent_of_their_mean_size": 11.7}}}, {"quantity": "the wurtzite phase's gap, in eV", "methods_and_checks": ["DFT, from structures that the learned potential PET-MAD proposed. Each semilocal functional has its own relaxations, and any other method is a single point on those of r²SCAN+rVV10. The gap counts a defect's level. The nearest checks against measurements follow. The HSE06 gap, against AlScN, AlBN, AlYN and ZnMgO films: 12% off on 13 values (mark 10%); the changes are 39% off; 7 of 8 go the right way. This missed our marks."], "members": [{"member": "n = 0 (Ga36Sc12N48)", "r²SCAN+rVV10": 2.83, "r²SCAN": 2.83, "PBEsol": 2.38, "LDA": 2.59, "HSE06": 3.66}, {"member": "n = 1 (Ga35Sc12N47)", "r²SCAN+rVV10": 1.37, "r²SCAN": 1.42, "PBEsol": 1.16, "LDA": 1.18, "HSE06": 2.11}, {"member": "n = 2 (Ga34Sc12N46)", "r²SCAN+rVV10": 1.75, "r²SCAN": 1.77, "PBEsol": 1.43, "LDA": 1.49, "HSE06": 2.56}], "agreement": {"margin": 0.03, "all methods": {"on_each_member's_sign": {"agree": 3, "disagree": 0}, "on_each_pair's_order": {"agree": 3, "disagree": 0}}, "r²SCAN against r²SCAN+rVV10": {"on_each_member's_sign": {"agree": 3, "disagree": 0}, "on_each_pair's_order": {"agree": 3, "disagree": 0}, "mean_difference": 0.0233, "mean_absolute_difference_as_percent_of_the_mean_size": 1.2, "mean_absolute_difference_in_changes_between_members_as_percent_of_their_mean_size": 3.4}, "PBEsol against r²SCAN+rVV10": {"on_each_member's_sign": {"agree": 3, "disagree": 0}, "on_each_pair's_order": {"agree": 3, "disagree": 0}, "mean_difference": -0.327, "mean_absolute_difference_as_percent_of_the_mean_size": 16.5, "mean_absolute_difference_in_changes_between_members_as_percent_of_their_mean_size": 16.4}, "LDA against r²SCAN+rVV10": {"on_each_member's_sign": {"agree": 3, "disagree": 0}, "on_each_pair's_order": {"agree": 3, "disagree": 0}, "mean_difference": -0.23, "mean_absolute_difference_as_percent_of_the_mean_size": 11.6, "mean_absolute_difference_in_changes_between_members_as_percent_of_their_mean_size": 4.8}, "HSE06 against r²SCAN+rVV10": {"on_each_member's_sign": {"agree": 3, "disagree": 0}, "on_each_pair's_order": {"agree": 3, "disagree": 0}, "mean_difference": 0.793, "mean_absolute_difference_as_percent_of_the_mean_size": 40.0, "mean_absolute_difference_in_changes_between_members_as_percent_of_their_mean_size": 6.2}}}, {"quantity": "the barrier to uniform reversal by the layered hexagonal structure, in meV per formula unit", "methods_and_checks": ["DFT, from structures that the learned potential PET-MAD proposed. Each semilocal functional has its own relaxations, and any other method is a single point on those of r²SCAN+rVV10. A barrier is its top over the starting state, so it leaves out the larger climb from any lower structure on the way. Barriers have no measured values. The nearest checks against measurements follow, for r²SCAN+rVV10. The steepest slope of a uniform reversal's energy against its polarisation, in stress-free cells, against alloy films' coercive fields: 4.0 times as large on 9 values (mark 50%). This missed our marks. In clamped AlScN it's 6 times. Films switch by nuclei and moving walls. That slope's relative changes, against those of coercive fields: the changes are 39% off; 12 of 14 go the right way. This met our marks."], "members": [{"member": "n = 0 (Ga36Sc12N48)", "r²SCAN+rVV10": 268.2, "r²SCAN": 278.8, "PBEsol": 248.3, "LDA": 252.1, "HSE06": 276.1}, {"member": "n = 1 (Ga35Sc12N47)", "r²SCAN+rVV10": 246.7, "r²SCAN": 257.3, "PBEsol": 228.4, "LDA": 231.5, "HSE06": 256.1}, {"member": "n = 2 (Ga34Sc12N46)", "note": "Its own record lists a doubt. On the route by the layered hexagonal structure, in r²SCAN+rVV10, r²SCAN, PBEsol and LDA, an atom ends on another site than its own, as when it fills a vacancy. That hop is part of the route's energies and of the charge that it moves.", "r²SCAN+rVV10": 276.4, "r²SCAN": 286.0, "PBEsol": 256.6, "LDA": 259.9, "HSE06": 287.7}], "agreement": {"margin": 2.0, "all methods": {"on_each_member's_sign": {"agree": 3, "disagree": 0}, "on_each_pair's_order": {"agree": 3, "disagree": 0}}, "r²SCAN against r²SCAN+rVV10": {"on_each_member's_sign": {"agree": 3, "disagree": 0}, "on_each_pair's_order": {"agree": 3, "disagree": 0}, "mean_difference": 10.3, "mean_absolute_difference_as_percent_of_the_mean_size": 3.9, "mean_absolute_difference_in_changes_between_members_as_percent_of_their_mean_size": 3.4}, "PBEsol against r²SCAN+rVV10": {"on_each_member's_sign": {"agree": 3, "disagree": 0}, "on_each_pair's_order": {"agree": 3, "disagree": 0}, "mean_difference": -19.3, "mean_absolute_difference_as_percent_of_the_mean_size": 7.3, "mean_absolute_difference_in_changes_between_members_as_percent_of_their_mean_size": 5.4}, "LDA against r²SCAN+rVV10": {"on_each_member's_sign": {"agree": 3, "disagree": 0}, "on_each_pair's_order": {"agree": 3, "disagree": 0}, "mean_difference": -15.9, "mean_absolute_difference_as_percent_of_the_mean_size": 6.0, "mean_absolute_difference_in_changes_between_members_as_percent_of_their_mean_size": 4.4}, "HSE06 against r²SCAN+rVV10": {"on_each_member's_sign": {"agree": 3, "disagree": 0}, "on_each_pair's_order": {"agree": 3, "disagree": 0}, "mean_difference": 9.53, "mean_absolute_difference_as_percent_of_the_mean_size": 3.6, "mean_absolute_difference_in_changes_between_members_as_percent_of_their_mean_size": 11.4}}}, {"quantity": "the barrier on the lowest free path found, in meV per formula unit", "methods_and_checks": ["DFT, from structures that the learned potential PET-MAD proposed. Each semilocal functional has its own relaxations, and any other method is a single point on those of r²SCAN+rVV10. A barrier is its top over the starting state, so it leaves out the larger climb from any lower structure on the way. On a free path the rows of atoms needn't reverse in step, so its barrier depends on the cell's size. The main method is r²SCAN+rVV10. The other methods have only the saddle that is highest in the main one. Barriers have no measured values. The nearest checks against measurements follow, for r²SCAN+rVV10. The steepest slope of a uniform reversal's energy against its polarisation, in stress-free cells, against alloy films' coercive fields: 4.0 times as large on 9 values (mark 50%). This missed our marks. In clamped AlScN it's 6 times. Films switch by nuclei and moving walls. That slope's relative changes, against those of coercive fields: the changes are 39% off; 12 of 14 go the right way. This met our marks."], "members": [{"member": "n = 0 (Ga36Sc12N48)", "r²SCAN+rVV10": 95.4, "r²SCAN": 90.7, "PBEsol": 88.7, "LDA": 94.4, "HSE06": 88.1}, {"member": "n = 1 (Ga35Sc12N47)", "r²SCAN+rVV10": 88.2, "r²SCAN": 83.6, "PBEsol": 82.8, "LDA": 88.3, "HSE06": 81.2}, {"member": "n = 2 (Ga34Sc12N46)", "note": "The free path began as the route by the layered hexagonal structure. Its own record lists a doubt. On the route by the layered hexagonal structure, in r²SCAN+rVV10, r²SCAN, PBEsol and LDA, an atom ends on another site than its own, as when it fills a vacancy. That hop is part of the route's energies and of the charge that it moves.", "r²SCAN+rVV10": 98.4, "r²SCAN": 93.0, "PBEsol": 89.6, "LDA": 95.1, "HSE06": 91.2}], "agreement": {"margin": 2.0, "all methods": {"on_each_member's_sign": {"agree": 3, "disagree": 0}, "on_each_pair's_order": {"agree": 2, "disagree": 0, "too_close_to_tell": 1}}, "r²SCAN against r²SCAN+rVV10": {"on_each_member's_sign": {"agree": 3, "disagree": 0}, "on_each_pair's_order": {"agree": 3, "disagree": 0}, "mean_difference": -4.9, "mean_absolute_difference_as_percent_of_the_mean_size": 5.2, "mean_absolute_difference_in_changes_between_members_as_percent_of_their_mean_size": 7.8}, "PBEsol against r²SCAN+rVV10": {"on_each_member's_sign": {"agree": 3, "disagree": 0}, "on_each_pair's_order": {"agree": 2, "disagree": 0, "too_close_to_tell": 1}, "mean_difference": -6.97, "mean_absolute_difference_as_percent_of_the_mean_size": 7.4, "mean_absolute_difference_in_changes_between_members_as_percent_of_their_mean_size": 33.3}, "LDA against r²SCAN+rVV10": {"on_each_member's_sign": {"agree": 3, "disagree": 0}, "on_each_pair's_order": {"agree": 2, "disagree": 0, "too_close_to_tell": 1}, "mean_difference": -1.4, "mean_absolute_difference_as_percent_of_the_mean_size": 1.6, "mean_absolute_difference_in_changes_between_members_as_percent_of_their_mean_size": 33.3}, "HSE06 against r²SCAN+rVV10": {"on_each_member's_sign": {"agree": 3, "disagree": 0}, "on_each_pair's_order": {"agree": 3, "disagree": 0}, "mean_difference": -7.17, "mean_absolute_difference_as_percent_of_the_mean_size": 7.6, "mean_absolute_difference_in_changes_between_members_as_percent_of_their_mean_size": 2.9}}}, {"quantity": "the polarisation that reverses by the layered hexagonal structure, in μC/cm²", "methods_and_checks": ["DFT, from structures that the learned potential PET-MAD proposed. Each semilocal functional has its own relaxations, and any other method is a single point on those of r²SCAN+rVV10. The nearest checks against measurements follow, for r²SCAN+rVV10. The polarisation, against the remanent one of AlScN, AlBN, AlYN, AlGdN, GaScN and ZnMgO films: 7% off on 15 values (mark 10%); the changes are 37% off; 6 of 6 go the right way. This met our marks."], "members": [{"member": "n = 0 (Ga36Sc12N48)", "r²SCAN+rVV10": 121.4, "r²SCAN": 121.1, "PBEsol": 121.5, "LDA": 123.7}, {"member": "n = 1 (Ga35Sc12N47)", "r²SCAN+rVV10": 112.5, "r²SCAN": 112.4, "PBEsol": 112.7, "LDA": 114.6}, {"member": "n = 2 (Ga34Sc12N46)", "note": "Its own record lists a doubt. On the route by the layered hexagonal structure, in r²SCAN+rVV10, r²SCAN, PBEsol and LDA, an atom ends on another site than its own, as when it fills a vacancy. That hop is part of the route's energies and of the charge that it moves.", "r²SCAN+rVV10": 121.4, "r²SCAN": 120.5, "PBEsol": 120.9, "LDA": 123.4}], "agreement": {"margin": 0.3, "all methods": {"on_each_member's_sign": {"agree": 3, "disagree": 0}, "on_each_pair's_order": {"agree": 2, "disagree": 0, "too_close_to_tell": 1}}, "r²SCAN against r²SCAN+rVV10": {"on_each_member's_sign": {"agree": 3, "disagree": 0}, "on_each_pair's_order": {"agree": 2, "disagree": 0, "too_close_to_tell": 1}, "mean_difference": -0.433, "mean_absolute_difference_as_percent_of_the_mean_size": 0.4, "mean_absolute_difference_in_changes_between_members_as_percent_of_their_mean_size": 9.0}, "PBEsol against r²SCAN+rVV10": {"on_each_member's_sign": {"agree": 3, "disagree": 0}, "on_each_pair's_order": {"agree": 2, "disagree": 0, "too_close_to_tell": 1}, "mean_difference": -0.0667, "mean_absolute_difference_as_percent_of_the_mean_size": 0.2, "mean_absolute_difference_in_changes_between_members_as_percent_of_their_mean_size": 7.9}, "LDA against r²SCAN+rVV10": {"on_each_member's_sign": {"agree": 3, "disagree": 0}, "on_each_pair's_order": {"agree": 2, "disagree": 0, "too_close_to_tell": 1}, "mean_difference": 2.13, "mean_absolute_difference_as_percent_of_the_mean_size": 1.8, "mean_absolute_difference_in_changes_between_members_as_percent_of_their_mean_size": 3.4}}}]}